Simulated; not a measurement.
{"formula": "Cu2CdGeTe2Se2", "space_group": "Fmm2", "property": "doping limits", "method": {"name": "r²SCAN+rVV10 supercells of the charged native defects, at one k-point, corrected for their size, and set against HSE06's band edges", "program": "VASP 6.6.1, with our DFT code for the band edges and the permittivity, and pydefect 0.10.1 for the correction", "known_error": "Where two crystals' limits differed by 0.75 eV or more, the one with the lower value had reached the higher measured carrier density in 26 of 26 p-type pairs, mostly against three oxides, and 36 of 47 n-type ones, and in wide gaps the limits can be too hopeful by 0.7 eV or more."}, "notes": ["A limit is the Fermi level at which the first of these native defects costs nothing, and says nothing of whether a dopant dissolves or is shallow.", "The remaining notes are on the crystal's structure and ground state.", "r²SCAN+rVV10 puts Cu's and Ag's filled d levels too high, so such a compound's gap is typically 0.6 to 1.1 eV too narrow, and can close."], "values": {"host_band_gap_eV": 0.61, "p_type_limit_above_valence_band_eV": -0.15, "n_type_limit_below_conduction_band_eV": 0.2, "growth_for_these_limits": "the best for each doping"}, "structure": {"cell": {"a": 8.407, "b": 8.452, "c": 11.439}, "sites": [["Cu", "8b", 0.25, 0.25, 0], ["Cd", "4a", 0, 0, 0.2255], ["Ge", "4a", 0, 0, 0.732], ["Te", "8c", 0, 0.2381, 0.8752], ["Se", "8d", 0.2285, 0, 0.6016]], "relaxed_in": "r²SCAN+rVV10", "starting_structure": "a calculated one from the Open Quantum Materials Database"}, "ground_state": {"method": "r²SCAN+rVV10", "program": "our DFT code", "energy_above_hull_meV_per_atom": 30, "magnetic_order": "none"}, "notes_on_the_results": {"notes": ["The limits are from vacancies of Cu, Cd, Ge, Te and Se; interstitial Cu, Cd, Ge, Te and Se; the antisites Se on Cu, Se on Cd, Se on Ge, Te on Cu, Te on Cd, Te on Ge, Cu on Se, Cu on Te, Cd on Se, Cd on Te, Cd on Cu, Ge on Cu, Ge on Cd, Cu on Cd, Cu on Ge, Cd on Ge, Ge on Se and Ge on Te. Net charges are in brackets, with any spin. With its electrons paired, each is taken at its usual charges, or, if it has none, at growing charges of both signs, up to one that is too great for it, and beyond 4 only as far as its ions' full charges lead. Unpaired electrons are tried where one of those states has a level for them. A listed state needn't be the defect's stable one anywhere in the gap, and at a high charge may include carriers that the host traps beside it. The supercell has 48 atoms, and its images lie 11.0 Å apart. There, at one mean-value k-point, away from Γ, VASP relaxed 108 defect structures with PBEsol, and then, with r²SCAN+rVV10, each defect's best at each charge that it held. A relaxation stops, often at its first step in the second functional, once it is predicted to gain under 4 meV more in the first or 8 meV in the second, and that gain is counted. One that runs out of steps may have up to 50 meV left. The size correction (after Kumagai and Oba) uses a static permittivity of 12.8 to 13.6 by axis, from our DFT code's perturbation theory with r²SCAN. That functional gives this crystal a direct gap of only 0.06 eV, so the permittivity is a rough one, from a coarse k-mesh that avoids the points of high symmetry.", "Aligned by the mean electrostatic potential, HSE06's valence-band top lies 0.42 eV below r²SCAN+rVV10's, and its conduction-band bottom 0.15 eV above r²SCAN+rVV10's, whose gap is 0.04 eV with the supercell's settings. Since its bands meet or nearly do, r²SCAN+rVV10's edges needn't be the same states as HSE06's, so whatever rests on them is rough. Spin–orbit coupling is left out, and may narrow that gap by up to a few tenths of an eV. The chemical potentials are bounded by the crystal's competing phases, calculated in our DFT code with r²SCAN+rVV10 at 0 K. Any lower form of its own formula is ignored. These energies put the crystal 30 meV per atom above its competing phases of other formulas, which is within the functional's error, so it is taken as level with them, which narrows the chemical potentials' range or fixes them.", "p-type limit: −0.15 eV, counted from the valence-band top into the gap, and so inside the band. Only with the Fermi level there would Cd on Cu (+) cost nothing. By HSE06's edges that is too near the edge to tell whether p-type doping is hindered. This is with chemical potentials, counted from the elements at 0 K, of −0.27 eV for Cu, −1.09 eV for Cd, −0.14 eV for Ge, 0.00 eV for Te and −0.37 eV for Se, in equilibrium with elemental Te, solid CdSe from the Materials Project, solid GeTe from Alexandria, solid Cu₅Ge₂Se₇ (structure by analogy) and solid Cu₃GeTe₄ (structure by analogy). The limit depends on how stable solid GeTe, solid Cu₅Ge₂Se₇ and solid Cu₃GeTe₄ really are, for which only a predicted structure was used.", "In that growth, with the Fermi level at the valence-band top, the formation energies, in the order in which the donors would pin it, are 0.15 eV for Cd on Cu (+), 0.48 eV for Ge on Cd (2+), 1.17 eV for Ge on Cu (3+), 0.43 eV for Ge on Cd (+, spin 1/2), 0.82 eV for Ge on Cu (+), 0.89 eV for interstitial Cu (+), 1.79 eV for interstitial Cd (2+), 2.85 eV for Te on Cu (3+), 2.04 eV for Te on Cd (2+), 2.04 eV for interstitial Ge (2+), 1.46 eV for Te on Cd (+, spin 1/2), 2.93 eV for Cd on Se (2+), 1.48 eV for Te on Cu (+), 3.24 eV for Cd on Te (2+), 3.26 eV for Se on Cd (2+), 1.76 eV for Se on Cu (+), 1.79 eV for Te on Ge (+, spin 1/2), 2.50 eV for interstitial Cd (+, spin 1/2), 2.73 eV for interstitial Ge (+, spin 1/2), 2.74 eV for Cd on Se (+, spin 1/2), 2.84 eV for Cd on Te (+, spin 1/2), 3.01 eV for Cu on Se (+) and 3.25 eV for Cu on Te (+). Where a defect costs more at a greater charge, by these energies it never takes that charge with the Fermi level in the gap. Cd on Cu (+) has 2 Se at 2.67 Å and 2 Te at 2.76 Å, where Cu had 2 Se at 2.42 Å and 2 Te at 2.54 Å.", "n-type limit: 0.20 eV, counted from the conduction-band bottom into the gap. With the Fermi level there, the Cu vacancy (−) costs nothing. By HSE06's edges that is too near the edge to tell whether n-type doping is hindered. This is with chemical potentials, counted from the elements at 0 K, of −0.13 eV for Cu, −0.95 eV for Cd, 0.00 eV for Ge, −0.14 eV for Te and −0.51 eV for Se, in equilibrium with elemental Ge, solid CdSe from the Materials Project, solid GeTe from Alexandria, solid Cu₅Ge₂Se₇ (structure by analogy) and solid Cu₃GeTe₄ (structure by analogy). The limit depends on how stable solid GeTe and solid Cu₃GeTe₄ really are, for which only a predicted structure was used.", "In that growth, with the Fermi level at the conduction-band bottom, the formation energies, in the order in which the acceptors would pin it, are −0.20 eV for the Cu vacancy (−), −0.17 eV for Cu on Cd (−), 0.18 eV for the Cd vacancy (2−), 0.76 eV for Cd on Ge (2−), 0.82 eV for Cu on Ge (2−, spin 1/2), 1.34 eV for Cu on Ge (3−), 1.28 eV for Ge on Se (2−), 2.03 eV for the Ge vacancy (3−, spin 1/2), 3.13 eV for the Ge vacancy (4−), 2.57 eV for Cu on Se (3−), 2.76 eV for Cu on Te (3−), 1.89 eV for Ge on Te (2−), 1.93 eV for the Te vacancy (2−), 3.99 eV for Cd on Se (4−), 4.18 eV for Cd on Te (4−), 2.10 eV for the Ge vacancy (2−, spin 1), 1.07 eV for Cu on Ge (−, spin 1), 2.44 eV for the Se vacancy (2−), 2.65 eV for Cd on Se (2−), 2.71 eV for Cu on Se (2−, spin 1/2), 2.86 eV for interstitial Se (2−), 2.89 eV for Cd on Te (2−), 1.50 eV for Ge on Te (−, spin 1/2), 3.57 eV for interstitial Te (2−), 2.02 eV for the Se vacancy (−, spin 1/2), 2.15 eV for Cu on Te (−), 2.29 eV for the Te vacancy (−, spin 1/2), 2.64 eV for interstitial Se (−, spin 1/2), 2.82 eV for the Ge vacancy (−, spin 1/2), 2.91 eV for interstitial Te (−, spin 1/2) and 3.02 eV for Cu on Se (−). Where a defect costs more at a greater charge, by these energies it never takes that charge with the Fermi level in the gap. Around the Cu vacancy (−), its 2 nearest Se (at first 2.42 Å away) move about 0.05 Å inwards, and its 2 nearest Te (at first 2.54 Å away) move about 0.25 Å inwards.", "The Se vacancy (2+), the Se vacancy (+), the Te vacancy (2+), the Te vacancy (+), interstitial Ge (4+), interstitial Ge (3+), Se on Cu (3+), Se on Cu (2+), Se on Cd (4+), Se on Cd (+), Se on Cd (3+), Se on Ge (2+), Se on Ge (+), Te on Cu (2+), Te on Cd (4+), Te on Cd (3+), Te on Ge (2+), Cu on Se (3+), Cu on Se (2+), Cu on Te (3+), Cu on Te (2+), Cd on Se (4+), Cd on Se (3+), Cd on Te (4+), Cd on Te (3+) and Ge on Cu (2+) are left out, since each doesn't hold that charge here, and takes electrons from the valence band or from distant atoms. Whether a defect holds a charge was tested only in PBEsol or r²SCAN, so a state that is left out might be held with the Fermi level between r²SCAN's band edge and HSE06's. The p-type limit lies beyond r²SCAN's own band edge, so such a state could pin the Fermi level sooner. A hole or an electron in a wide orbital that is made of a band's own states is taken to move with that band's edge from r²SCAN to HSE06. The formation energies above include that change, which is 0.15 eV for interstitial Cd (+, spin 1/2), 0.15 eV for interstitial Ge (+, spin 1/2), 1.68 eV for Se on Cd (2+), 0.84 eV for Te on Cu (3+), 0.84 eV for Te on Cd (2+), 0.42 eV for Te on Cd (+, spin 1/2), 0.42 eV for Te on Ge (+, spin 1/2), 0.84 eV for Cu on Se (+), 0.84 eV for Cu on Te (+), 0.84 eV for Cd on Se (2+), 0.42 eV for Cd on Se (+, spin 1/2), 0.84 eV for Cd on Te (2+), 0.42 eV for Cd on Te (+, spin 1/2), 0.42 eV for the Te vacancy (−, spin 1/2), 0.29 eV for the Ge vacancy (4−), 0.42 eV for the Ge vacancy (2−, spin 1), 1.26 eV for the Ge vacancy (−, spin 1/2), 0.29 eV for interstitial Te (2−), 0.15 eV for interstitial Te (−, spin 1/2), 0.84 eV for Cu on Se (−), 0.42 eV for Cu on Se (2−, spin 1/2) and 0.42 eV for Cu on Ge (−, spin 1)."]}, "run_times": {"this_property": ["Our DFT code, r²SCAN single point, 2 runs (8 atoms): 12 s (4×4×4 k-mesh) and 37 s (432 k-points) on 4 vCPUs (AMD EPYC).", "Our DFT code, r²SCAN single point with band energies (8 atoms, 245 k-points, bands at 183 k-points): 16 s on 16 vCPUs (AMD EPYC).", "Our DFT code, r²SCAN single point with band energies, 3 runs (8 atoms): from 17 s (5×5×5 k-mesh, bands at 4 k-points) to 25 s (245 k-points, bands at 4 k-points) on 4 vCPUs (AMD EPYC), summing to 64 s.", "Our DFT code, HSE06 single point with band energies, 2 runs (8 atoms, 75 k-points): 90 s (bands at 4 k-points) and 1.7 min (bands at 3 k-points) on 16 vCPUs (AMD EPYC).", "Our DFT code, HSE06 single point (8 atoms, 75 k-points): 66 s on 16 vCPUs (AMD EPYC).", "Our DFT code, r²SCAN DFPT permittivity and Born charges with their ground state (8 atoms, 45 k-points): 14 min on 4 vCPUs (AMD EPYC).", "Our DFT code, r²SCAN DFPT Γ-point phonons with their ground state (8 atoms, 45 k-points): 14 min on 16 vCPUs (AMD EPYC).", "pydefect, finite-size charge corrections, 165 runs: 2 to 3 s each on 4 vCPUs, summing to 6.5 min.", "Its runs, timed or not, include those on the perfect crystal, and any on an element, but not those behind its hull of competing phases."]}}